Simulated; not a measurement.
{"series": "Loss of an alkene from NEt2 in MH(NEt2), in the gas", "what_changes": "the central atom, M", "about": "These values are gathered from the members' own records, and the series may have further members that aren't given here. A pair of members is compared in the methods that have both. The methods disagree on it if two put it in opposite orders, each by more than any stated margin, and it's otherwise too close to tell if one is within that margin. Signs are counted likewise. A percentage is null where the mean size is within the margin. Agreement between methods doesn't show that they're right.", "quantities": [{"quantity": "the reaction's enthalpy at 298 K, in kJ/mol", "methods_and_checks": ["Single points, in Gaussian bases, on PBE0-D3(BJ) structures, with shared vibrational and spin–orbit terms. CCSD(T) is in a triple-zeta basis, with MP2's correction to quadruple zeta. A member may never have been made. The check that follows covers only the members that are marked as within it. On 16 measured enthalpies of reductive elimination (of H2, CH4, SiH4 or a halogen, mostly from groups 13 and 14), ωB97M-V is off by a mean of 11 kJ/mol (3.7%), and passes the marks that were set beforehand."], "members": [{"member": "ZnH(NEt2)", "ωB97M-V": 81.0, "PBE0-D3(BJ)": 95.6, "r²SCAN-D4": 89.3, "ωB97M(2)": 85.1, "CCSD(T)": 82.5}, {"member": "SeH(NEt2)", "ωB97M-V": 82.0, "PBE0-D3(BJ)": 95.0, "r²SCAN-D4": 86.5, "ωB97M(2)": 85.7, "CCSD(T)": 81.1}, {"member": "TeH(NEt2)", "ωB97M-V": 76.5, "PBE0-D3(BJ)": 90.2, "r²SCAN-D4": 80.4, "ωB97M(2)": 79.7, "CCSD(T)": 75.1}], "agreement": {"margin": 4.0, "all methods": {"on_each_member's_sign": {"agree": 3, "disagree": 0}, "on_each_pair's_order": {"agree": 2, "disagree": 0, "too_close_to_tell": 1}}, "PBE0-D3(BJ) against ωB97M-V": {"on_each_member's_sign": {"agree": 3, "disagree": 0}, "on_each_pair's_order": {"agree": 2, "disagree": 0, "too_close_to_tell": 1}, "mean_difference": 13.8, "mean_absolute_difference_as_percent_of_the_mean_size": 17.2, "mean_absolute_difference_in_changes_between_members_as_percent_of_their_mean_size": null}, "r²SCAN-D4 against ωB97M-V": {"on_each_member's_sign": {"agree": 3, "disagree": 0}, "on_each_pair's_order": {"agree": 2, "disagree": 0, "too_close_to_tell": 1}, "mean_difference": 5.57, "mean_absolute_difference_as_percent_of_the_mean_size": 7.0, "mean_absolute_difference_in_changes_between_members_as_percent_of_their_mean_size": null}, "ωB97M(2) against ωB97M-V": {"on_each_member's_sign": {"agree": 3, "disagree": 0}, "on_each_pair's_order": {"agree": 2, "disagree": 0, "too_close_to_tell": 1}, "mean_difference": 3.67, "mean_absolute_difference_as_percent_of_the_mean_size": 4.6, "mean_absolute_difference_in_changes_between_members_as_percent_of_their_mean_size": null}, "CCSD(T) against ωB97M-V": {"on_each_member's_sign": {"agree": 3, "disagree": 0}, "on_each_pair's_order": {"agree": 2, "disagree": 0, "too_close_to_tell": 1}, "mean_difference": -0.267, "mean_absolute_difference_as_percent_of_the_mean_size": 1.6, "mean_absolute_difference_in_changes_between_members_as_percent_of_their_mean_size": null}}}, {"quantity": "the saddle point's enthalpy over the separate reactants at 298 K, in kJ/mol", "methods_and_checks": ["Single points, in Gaussian bases, on PBE0-D3(BJ) structures, with shared vibrational and spin–orbit terms. CCSD(T) is in a triple-zeta basis, with MP2's correction to quadruple zeta. A member may never have been made. The check that follows covers only the members that are marked as within it. A check on 9 measured activation energies (of β-hydride elimination from alkyls of B, Al and Ga, and of the decay of SiH4, Si2H6 and GeH4) missed its marks, as only 5 gave a saddle in PBE0. With ωB97M-V added for such saddles, 9 of the same cases give one, and ωB97M-V is off by a mean of 10 kJ/mol (6.3%), and most on Si2H6, whose saddle lies under its products. Its changes between like molecules are 83% off, and too few are clear for a verdict."], "members": [{"member": "ZnH(NEt2)", "ωB97M-V": 272.1, "PBE0-D3(BJ)": 262.9, "r²SCAN-D4": 261.2, "ωB97M(2)": 274.2, "CCSD(T)": 269.8}, {"member": "SeH(NEt2)", "ωB97M-V": 284.0, "PBE0-D3(BJ)": 264.2, "r²SCAN-D4": 245.9, "ωB97M(2)": 281.7, "CCSD(T)": 273.7}, {"member": "TeH(NEt2)", "ωB97M-V": 273.9, "PBE0-D3(BJ)": 249.0, "r²SCAN-D4": 229.9, "ωB97M(2)": 268.6, "CCSD(T)": 258.0}], "agreement": {"margin": 4.0, "all methods": {"on_each_member's_sign": {"agree": 3, "disagree": 0}, "on_each_pair's_order": {"agree": 1, "disagree": 1, "too_close_to_tell": 1}}, "PBE0-D3(BJ) against ωB97M-V": {"on_each_member's_sign": {"agree": 3, "disagree": 0}, "on_each_pair's_order": {"agree": 1, "disagree": 0, "too_close_to_tell": 2}, "mean_difference": -18.0, "mean_absolute_difference_as_percent_of_the_mean_size": 6.5, "mean_absolute_difference_in_changes_between_members_as_percent_of_their_mean_size": 131.9}, "r²SCAN-D4 against ωB97M-V": {"on_each_member's_sign": {"agree": 3, "disagree": 0}, "on_each_pair's_order": {"agree": 1, "disagree": 1, "too_close_to_tell": 1}, "mean_difference": -31.0, "mean_absolute_difference_as_percent_of_the_mean_size": 11.2, "mean_absolute_difference_in_changes_between_members_as_percent_of_their_mean_size": 278.2}, "ωB97M(2) against ωB97M-V": {"on_each_member's_sign": {"agree": 3, "disagree": 0}, "on_each_pair's_order": {"agree": 2, "disagree": 0, "too_close_to_tell": 1}, "mean_difference": -1.83, "mean_absolute_difference_as_percent_of_the_mean_size": 1.2, "mean_absolute_difference_in_changes_between_members_as_percent_of_their_mean_size": 62.2}, "CCSD(T) against ωB97M-V": {"on_each_member's_sign": {"agree": 3, "disagree": 0}, "on_each_pair's_order": {"agree": 1, "disagree": 0, "too_close_to_tell": 2}, "mean_difference": -9.5, "mean_absolute_difference_as_percent_of_the_mean_size": 3.4, "mean_absolute_difference_in_changes_between_members_as_percent_of_their_mean_size": 114.3}}}]}